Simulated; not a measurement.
{"formula": "Na2SeO4", "space_group": "Fddd", "property": "orbital make-up of the electronic states", "method": {"name": "r²SCAN, with Löwdin's projections of the states", "program": "our DFT code", "known_error": "In our tests on 61 crystals, our DFT code and VASP agreed within 0.05 eV on a centre and 1 point on a share nine times in ten, but another choice of orbitals often changes a share by 10 to 60% of itself, and typically moves a centre by 0.1 eV, or by 0.3 for an early metal's d and 0.7 for a metal's p."}, "notes": ["Our DFT code projects the states on free atoms' orbitals, made orthogonal by Löwdin's method, and our own script averages over energy, so counts and shares are approximate.", "A shell's centre is the mean energy of the middle 80% of its filled states, over all its element's atoms, and its marks are the means around their 10% and 90% points. Its count includes its share of the bonds, so a formally empty shell has one too.", "What a shell has below the lowest energy that is counted, as in the 2s bands of N, O and F, is left out, so its count can be short.", "Energies are from the valence-band top, and states are counted down to −12 eV. A shell may have gaps between its marks, so its centre is a mean and needn't be a level. Weight in a distant band can pull a mark far out, and the centre too.", "The shares of the highest filled and the lowest empty state are means over any states that are degenerate with them. Those within 0.3 eV can differ, since a flatter band nearby can outweigh that state.", "These states are calculated without spin–orbit coupling, which would split Se 4p.", "The remaining notes are on the crystal's structure and ground state.", "The gap in r²SCAN is typically 20 to 30% too narrow, by our tests."], "caution": "Some of these results are doubtful; see the notes after them.", "values": {"filled_shells": {"Se 4p": {"electrons_per_atom": 1.4, "centre_eV": -4.96, "lower_mark_eV": -5.2, "upper_mark_eV": -4.2}, "O 2p": {"electrons_per_atom": 5.0, "centre_eV": -1.88, "lower_mark_eV": -5.3, "upper_mark_eV": -0.3}}, "shares_within_0.3_eV_of_the_valence_band_top_percent": {"O 2p": 99, "the rest": 1}, "shares_within_0.3_eV_of_the_conduction_band_bottom_percent": {"O 2p": 25, "the rest": 75}, "shares_of_the_highest_filled_state_percent": {"O 2p": 99, "the rest": 1}, "shares_of_the_lowest_empty_state_percent": {"O 2p": 22, "the rest": 78}}, "structure": {"origin_choice": 2, "cell": {"a": 6.091, "b": 10.09, "c": 12.549}, "sites": [["Na", "16f", 0.125, 0.4403, 0.125], ["Se", "8a", 0.125, 0.125, 0.125], ["O", "32h", 0.03, 0.2763, 0.4477]], "relaxed_in": "r²SCAN", "starting_structure": "a measured one from the Crystallography Open Database"}, "ground_state": {"method": "r²SCAN", "program": "our DFT code", "energy_above_hull_meV_per_atom": 0, "magnetic_order": "none"}, "notes_on_the_results": {"notes": ["The rest of the states lies in shells that aren't named, such as most elements' outer s, or in no orbital, as between the atoms. At the conduction-band bottom it is so large that the named shells are a poor description. Most metals' empty p shells aren't projected on, so their neighbours' counts and shares take in part of that weight.", "The remaining notes are on the crystal's structure and ground state.", "Learned potentials relaxed some other structures of this formula and put them higher, and DFT didn't calculate them, so one may still be lower."]}, "run_times": {"this_property": ["Our DFT code, r²SCAN single point with density of states (14 atoms, 5×5×5 k-mesh, 12×12×12 k-mesh for the density of states): 19 s on 16 vCPUs (AMD EPYC)."]}}